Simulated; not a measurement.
{"formula": "C16H10O6", "space_group": "P2_1/c", "property": "Bader charges", "method": {"name": "r²SCAN+rVV10, with Bader's analysis of the density", "program": "our DFT code", "known_error": "In our tests on over 100 crystals, our DFT code's and VASP's mean charges of an element differed by 0.01 e in the median, and by about 0.3 e at most, in perchlorates, where our DFT code's match a calculation with all the electrons."}, "notes": ["Sites are numbered by element in the order of the structure's list, and are given only where an element's atoms differ by 0.05 e or more.", "A Bader charge is not an oxidation state: in a salt it's usually smaller, and in an alloy it also counts how the atoms share the space.", "Our own script averages the atoms' charges, and gives any maximum of the density on a bond between two like atoms of a non-metal or metalloid to those atoms.", "The remaining notes are on the crystal's structure and ground state.", "In a crystal of molecules, the gap in r²SCAN+rVV10 was typically 35 to 45% narrower than by G₀W₀ in our tests."], "values": {"mean_charges_e": {"C": 0.32, "H": 0.2, "O": -1.18}, "charges_of_unlike_sites_e": {"C1": 1.05, "C2": -0.04, "C3": 0.0, "C4": 1.61, "C5": -0.02, "C6": -0.03, "C7": -0.01, "C8": -0.01, "H1": 0.08, "H2": 0.65, "H3": 0.08, "H4": 0.11, "H5": 0.09, "O1": -1.09, "O2": -1.21, "O3": -1.25}, "mean_basin_volumes_Å3": {"C": 9.4, "H": 5.4, "O": 16.2}}, "structure": {"cell": {"a": 7.824, "b": 7.948, "c": 10.552, "beta": 111.52}, "sites": [["C", "4e", 0.0122, 0.0435, 0.4383], ["C", "4e", 0.1248, 0.681, 0.1244], ["C", "4e", 0.143, 0.6623, 0.574], ["C", "4e", 0.1898, 0.0397, 0.7759], ["C", "4e", 0.2405, 0.6314, 0.2532], ["C", "4e", 0.2773, 0.5552, 0.659], ["C", "4e", 0.3754, 0.7365, 0.3389], ["C", "4e", 0.3914, 0.6043, 0.7899], ["H", "4e", 0.0559, 0.6245, 0.4722], ["H", "4e", 0.2049, 0.1836, 0.4199], ["H", "4e", 0.2936, 0.0691, 0.1225], ["H", "4e", 0.4626, 0.6955, 0.44], ["H", "4e", 0.4937, 0.5177, 0.8538], ["O", "4e", 0.0405, 0.0879, 0.6695], ["O", "4e", 0.1919, 0.0854, 0.4731], ["O", "4e", 0.2638, 0.1318, 0.8729]], "relaxed_in": "r²SCAN+rVV10", "starting_structure": "a measured one from the Crystallography Open Database"}, "ground_state": {"method": "r²SCAN+rVV10", "program": "our DFT code", "energy_above_hull_meV_per_atom": 217, "magnetic_order": "none"}, "notes_on_the_results": {"notes": ["The remaining notes are on the crystal's structure and ground state.", "Its volume ends 6% smaller than in the measured structure from which it began. The calculation leaves out thermal and zero-point expansion."]}, "run_times": {"this_property": ["Our DFT code, r²SCAN+rVV10 single point with Bader charges (64 atoms, 72 k-points): 36 s on 16 vCPUs (AMD EPYC)."]}}